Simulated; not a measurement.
{"formula": "HfZrO4", "space_group": "P2_1", "property": "a dopant's or impurity's charge states, levels and formation energy", "of": {"defect": "Sb on Hf's site"}, "series": ["Guests on Hf's site in HfZrO4 (P2_1)", "Sb on Hf's site in different crystals"], "results": {"r²SCAN": {"method": {"name": "r²SCAN supercell at one k-point, searched from several starting structures in PBEsol, corrected for its size, and set against HSE06's band edges, with the energies of the states that are stable or nearly so from a larger supercell of 192 atoms", "program": "VASP 6.6.1 for the supercells and the alignment of the band edges, and our DFT code for the host's permittivities, gap in HSE06 and competing phases, with our own scripts for the search, the relaxations and the size correction", "known_error": "As it's run here, 16 levels of single donors were 0.12 eV from measured ones on average, or 39% of their mean depth. It gave no value for 4 more, which may be the harder ones. The tests of the method as it's run here weren't blind: the calculation, and our rules for which values count, were refined after results on those cases had been seen, though nothing was fitted to them. With earlier builds and no larger supercell, a blind test missed our pass mark on 20 donors, whose depths were 0.15 eV from measured ones on average (75% of the mean depth). Formation energies were checked only for 8 interstitial 3d metals in Si, and were 0.43 eV (16%) from measured ones on average, and mostly too low.", "formation_energies": "They are VASP's, all lowered by 0.14 eV, which is our DFT code's difference from it on single points at a charge of +1, each with its own elements. That is because VASP's PAW files here are lighter."}, "values": {"host_band_gap_in_HSE06_eV": 5.71, "stable_charges": [1, -1], "transition_levels": [{"charges": "+1/-1", "above_valence_band_eV": 3.19, "below_conduction_band_eV": 2.51}], "formation_energy_with_fermi_level_at_valence_band_top_eV": {"+1": -2.18, "0": 1.26, "-1": 4.21}, "formation_energy_with_fermi_level_in_mid_gap_eV": 0.68, "growth_for_these_energies": {"favours_the_defect": "most", "chemical_potentials_from_elements_at_0_K_eV": {"Sb": -0.57, "Hf": -7.48}, "in_equilibrium_with": ["the phases into which the crystal would decompose, in its place", "solid SbO₂ from the Materials Project", "solid HfO₂ from the Materials Project"]}, "capture_of_a_carrier": {"charge_before": -1, "captures": "hole", "zero_phonon_line_eV": 2.95, "relaxation_energy_eV": 1.0, "mean_phonon_energy_meV": 64, "huang_rhys_factor": 15.6, "classical_barrier_to_nonradiative_capture_eV": 0.96, "emission_peak_if_radiative_eV": 1.95, "emission_width_at_300_K_eV": 0.65}}, "bader_charges": {"method": "Bader's partition of r²SCAN's density in our DFT code, on VASP's structures and spins, in units of e. They are usually much smaller than formal charges.", "by_the_cell's_charge": {"+1": {"guest": 3.05, "atom_that_it_replaces": 2.74, "nearest_neighbours": [{"element": "O", "count": 7, "mean_charge": -1.33, "in_the_perfect_crystal": -1.36}]}, "−1": {"guest": 2.08, "atom_that_it_replaces": 2.74, "nearest_neighbours": [{"element": "O", "count": 7, "mean_charge": -1.34, "in_the_perfect_crystal": -1.36}]}}}, "second_code": {"method": "Our DFT code repeated the stable states in r²SCAN as single points on VASP's structures and spins, with its own PAW files and its own energies of the elements. It then searched each for a lower electronic state, with the spin free and the atoms held. The structures, the band edges, any change in a larger supercell and any hydrogen-like estimate are taken from the first calculation, so those aren't checked.", "levels_above_valence_band": {"(+1/−1)": {"VASP_eV": 3.19, "dft_eV": 3.23, "difference_as_percent_of_the_gap": 0.8}}, "formation_energy_from_the_elements_in_mid_gap": {"VASP_eV": 7.73, "dft_eV": 7.59, "difference_as_percent": -1.8}, "search_by_charge": {"+1": "It found no state more than 0.05 eV lower.", "−1": "It found no state more than 0.05 eV lower."}}, "g0w0": {"method": "Our DFT code ran G₀W₀ from r²SCAN, without spin–orbit coupling, on the host's own cell, with a k-mesh of 3×3×3, and on the defect's closed shells, with the supercell's 96 sites and one k-point. A closed shell's quasiparticle gives the level with the atoms held, and our own code corrects that for the cell's size, taking its charge as a point. VASP's energy of the relaxation that follows is added where an electron leaves, and subtracted where one arrives. A level that takes several electrons at once is the mean of its steps. These levels weren't converged in the cell's size or checked against measurements, and a d or f level can depend strongly on the functional from which G₀W₀ starts.", "host's_gap_eV": 6.01, "levels": {"(+1/−1)": {"r²SCAN's_level_as_percent_of_HSE06's_gap": 56, "G₀W₀'s_level_above_its_valence_band_eV": 3.24, "as_percent_of_its_gap": 54, "steps": [{"from_charge": 1, "to_charge": 0, "G₀W₀'s_level_with_the_atoms_held_eV": 4.76, "r²SCAN's_relaxation_energy_eV": 1.16, "change_in_a_larger_supercell_eV": -0.01}, {"from_charge": -1, "to_charge": 0, "G₀W₀'s_level_with_the_atoms_held_eV": 1.92, "r²SCAN's_relaxation_energy_eV": 1.0, "change_in_a_larger_supercell_eV": -0.03}]}}}}, "HSE06": {"method": {"name": "HSE06 supercell at one k-point, with the atoms relaxed from where r²SCAN left them after a search in PBEsol, and corrected for its size, with r²SCAN's changes of energy in a larger supercell of 192 atoms", "program": "Our DFT code, after the semilocal runs in VASP 6.6.1, with our own scripts for the search, the relaxations and the size correction", "known_error": "As it's run here, 19 levels of single donors were 0.10 eV from measured ones on average, or 32% of their mean depth. It gave no value for 1 more, which may be the harder ones. The tests of the method as it's run here weren't blind: the calculation, and our rules for which values count, were refined after results on those cases had been seen, though nothing was fitted to them. With an earlier build of VASP, no larger supercell and the atoms held, a blind test missed our pass mark on 20 donors, whose depths were 0.13 eV from measured ones on average (59% of the mean depth)."}, "values": {"host_band_gap_eV": 5.74, "stable_charges": [1, -1], "transition_levels": [{"charges": "+1/-1", "above_valence_band_eV": 3.26, "below_conduction_band_eV": 2.47}]}}, "DD-RSH-CAM": {"method": {"name": "DD-RSH-CAM supercell at one k-point, with the atoms relaxed from where r²SCAN left them after a search in PBEsol, and corrected for its size, with r²SCAN's changes of energy in a larger supercell of 192 atoms", "program": "Our DFT code, after the semilocal runs in VASP 6.6.1, with our own scripts for the search, the relaxations and the size correction", "known_error": "As it's run here, 20 levels of single donors were 0.15 eV from measured ones on average, or 50% of their mean depth, and mostly too deep. The tests of the method as it's run here weren't blind: the calculation, and our rules for which values count, were refined after results on those cases had been seen, though nothing was fitted to them. With an earlier build of VASP, no larger supercell and the atoms held, a blind test missed our pass mark on 17 donors, whose depths were 0.19 eV from measured ones on average (79% of the mean depth)."}, "values": {"host_band_gap_eV": 6.72, "stable_charges": [1, -1], "transition_levels": [{"charges": "+1/-1", "above_valence_band_eV": 3.99, "below_conduction_band_eV": 2.73}]}}}, "agreement": "The functionals r²SCAN, HSE06 and DD-RSH-CAM agree that this defect can turn positive (a donor level) or negative (an acceptor level), and that it is stable at a charge of +1 and −1. A level counts here however deep it is, and needn't dope the crystal. The one level that can be compared is (+1/−1): r²SCAN, HSE06 and DD-RSH-CAM put it 56%, 57% and 59% of the way up their gaps, and differ by 3% of the gap. These results aren't independent: the hybrids start from r²SCAN's structures and spins, or from each other's, and try no other charge, and r²SCAN takes HSE06's band edges.", "formation_energy_from_the_elements_in_mid_gap": {"about": "The guest comes from its element at 0 K, and any atom that it replaces returns to its own, so no compound limits their chemical potentials. The Fermi level is in the middle of HSE06's gap, and each method has its own lowest charge there. The elements have r²SCAN's structures and magnetic orders in each method, but for weak moments and moves worth under 0.05 eV, and any change that r²SCAN found in a larger supercell is added in each. Unless it's noted otherwise, the r²SCAN and rev-vdW-DF2 values are VASP's, shifted by our DFT code's difference from it on single points in r²SCAN. The HSE06 value comes from the same code and supercells as its levels, with no dispersion forces. The rev-vdW-DF2 value comes from single points in VASP on r²SCAN's structures and spins, at each charge within 0.5 eV of the lowest in r²SCAN. HSE06's and rev-vdW-DF2's formation energies haven't been checked against measurements. HSE06's value rests on elemental Hf, and a hybrid is poorly suited to a metal with partly filled d bands.", "r²SCAN": {"program": "VASP, shifted towards our DFT code", "charge": 1, "energy_eV": 7.59}, "HSE06": {"program": "our DFT code", "charge": 1, "energy_eV": 7.51, "by_charge_with_fermi_level_at_valence_band_top_eV": {"+1": 4.64, "−1": 11.16}}, "rev-vdW-DF2": {"program": "VASP, shifted towards our DFT code", "charge": 1, "energy_eV": 7.43}, "agreement": {"on_the_sign": "they agree", "spread_eV": 0.16, "spread_as_percent_of_the_mean_size": 2}}, "explaining_quantities": {"about": "These are for the first supercell, and the charges that came out stable, except those whose energy is only an estimate. Each functional relaxes from the last one's structure, and stops once it's predicted to gain under 8 meV more (16 in r²SCAN, after its first step), so distances may be a few hundredths of an Å off its own minimum, or still the last one's. One k-point can split bonds that should be equal, by as much as 6% for a soft centre in a narrow gap, and so a splitting of that size doesn't show a real distortion. A guest's move off its site may be false too. Orbitals are Kohn–Sham ones at the supercell's one k-point, which misses the band edges, and count from that functional's own valence-band top with no correction for the cell's charge, so they aren't transition levels. The nearest atoms needn't all be bonded.", "host_band_edges_on_r²SCAN's_structure_with_the_mean_potentials_aligned": {"r²SCAN": {"valence_band_top_eV": 0.0, "conduction_band_bottom_eV": 4.57}, "HSE06": {"valence_band_top_eV": -0.73, "conduction_band_bottom_eV": 4.98}}, "host_static_permittivity_in_r²SCAN_principal_values": [20.5, 24.6, 25.8], "r²SCAN": {"moments_and_shares": "within VASP's atomic spheres", "nearest_atoms_of_the_replaced_atom_Å": {"O": [2.03, 2.11, 2.13, 2.13, 2.14, 2.23, 2.25]}, "by_charge": {"+1": {"nearest_atoms_Å": {"O": [1.97, 2.01, 2.04, 2.04, 2.06, 2.12, 2.38]}, "guest_off_its_site_Å": 0.1, "largest_move_of_a_host_atom_Å": 0.11, "the_cell's_moment_μB": 0, "highest_filled_orbital": {"eV": -0.1, "percent_on_the_guest": 0}, "lowest_empty_orbital": {"eV": 3.47, "percent_on_the_guest": 32}}, "-1": {"no_atom_moved_in_this_functional": true, "nearest_atoms_Å": {"O": [2.1, 2.15, 2.18, 2.29, 2.37, 2.5, 2.56]}, "guest_off_its_site_Å": 0.15, "largest_move_of_a_host_atom_Å": 0.24, "the_cell's_moment_μB": 0, "highest_filled_orbital": {"eV": 1.7, "percent_on_the_guest": 31}, "lowest_empty_orbital": {"eV": 4.64, "percent_on_the_guest": 0}}}}, "HSE06": {"moments_and_shares": "Hirshfeld's and Voronoi's, in our DFT code", "nearest_atoms_of_the_replaced_atom_Å": {"O": [2.04, 2.12, 2.14, 2.14, 2.14, 2.23, 2.26]}, "by_charge": {"+1": {"nearest_atoms_Å": {"O": [1.94, 1.98, 1.99, 2.01, 2.01, 2.11, 2.73]}, "guest_off_its_site_Å": 0.2, "largest_move_of_a_host_atom_Å": 0.27, "the_cell's_moment_μB": 0, "highest_filled_orbital": {"eV": -0.1, "percent_on_the_guest": 0}, "lowest_empty_orbital": {"eV": 5.05, "percent_on_the_guest": 24}}, "-1": {"nearest_atoms_Å": {"O": [2.07, 2.08, 2.15, 2.31, 2.37, 2.54, 2.62]}, "guest_off_its_site_Å": 0.18, "largest_move_of_a_host_atom_Å": 0.26, "the_cell's_moment_μB": 0, "highest_filled_orbital": {"eV": 2.05, "percent_on_the_guest": 30}, "lowest_empty_orbital": {"eV": 5.83, "percent_on_the_guest": 0}}}}, "DD-RSH-CAM": {"moments_and_shares": "Hirshfeld's and Voronoi's, in our DFT code", "nearest_atoms_of_the_replaced_atom_Å": {"O": [2.04, 2.11, 2.12, 2.12, 2.15, 2.24, 2.3]}, "by_charge": {"+1": {"nearest_atoms_Å": {"O": [1.94, 1.97, 1.99, 1.99, 2.01, 2.09, 2.79]}, "guest_off_its_site_Å": 0.21, "largest_move_of_a_host_atom_Å": 0.3, "the_cell's_moment_μB": 0, "highest_filled_orbital": {"eV": -0.1, "percent_on_the_guest": 0}, "lowest_empty_orbital": {"eV": 6.15, "percent_on_the_guest": 23}}, "-1": {"nearest_atoms_Å": {"O": [2.03, 2.05, 2.12, 2.37, 2.39, 2.59, 2.71]}, "guest_off_its_site_Å": 0.21, "largest_move_of_a_host_atom_Å": 0.32, "the_cell's_moment_μB": 0, "highest_filled_orbital": {"eV": 2.22, "percent_on_the_guest": 33}, "lowest_empty_orbital": {"eV": 6.81, "percent_on_the_guest": 0}}}}}, "structure": {"host": {"relaxed_in": "r²SCAN", "relaxed_by": "our DFT code", "cell": {"a": 5.051, "b": 5.078, "c": 5.266, "beta": 90.03}, "sites": [["Hf", "2a", 0.2324, 0, 0.032], ["Zr", "2a", 0.234, 0.501, 0.4687], ["O", "2a", 0.0368, 0.2497, 0.7328], ["O", "2a", 0.0386, 0.7501, 0.7708], ["O", "2a", 0.428, 0.1385, 0.3663], ["O", "2a", 0.4337, 0.6431, 0.1328]], "starting_structure": "an ordered model of a disordered alloy, made by putting other elements into a structure from the Materials Project or the Crystallography Open Database and relaxing it with the learned potential PET-OMat"}, "defect_in_r²SCAN": {"supercell_vectors_Å": [[-0.005, 0.0, 10.532], [10.099, 0.0, 5.265], [-0.002, 10.155, 5.266]], "the_16_nearest_atoms_from_the_guest_by_charge_Å": {"+1": [["O", 1.57, 0.76, -0.91], ["O", -0.96, -1.13, -1.36], ["O", 1.02, -1.7, 0.46], ["O", 0.93, 0.72, 1.67], ["O", -1.33, 1.31, 0.89], ["O", -1.32, -1.17, 1.17], ["O", -1.03, 1.35, -1.67], ["O", 1.72, -1.78, -2.16], ["Zr", 0.0, -2.49, 2.28], ["Zr", -0.01, 2.62, 2.24], ["Hf", -2.38, -2.48, -0.39], ["O", 1.0, 3.34, 0.47], ["Zr", -2.41, 0.07, 2.59], ["Hf", -2.38, 2.61, -0.43], ["Zr", -2.38, 0.09, -2.72], ["O", -3.4, 0.81, -0.94]], "-1": [["O", 1.74, 0.8, -0.86], ["O", 0.93, -1.85, 0.57], ["O", 0.88, 0.8, 1.83], ["O", -1.18, -1.28, -1.48], ["O", -1.54, -1.27, 1.27], ["O", -1.66, 1.44, 1.18], ["O", -1.27, 1.43, -1.71], ["O", 1.58, -1.75, -2.07], ["Zr", -0.14, -2.49, 2.32], ["Zr", -0.16, 2.62, 2.3], ["O", 0.9, 3.33, 0.52], ["Hf", -2.48, -2.48, -0.35], ["Hf", -2.47, 2.58, -0.34], ["Zr", -2.47, 0.09, 2.62], ["Hf", 2.61, -2.49, -0.37], ["Zr", -2.5, 0.06, -2.66]]}}}, "notes": {"on all the methods": ["Charges from +1 to −1 were calculated, in a supercell of 96 atoms whose images lie 10.5 Å apart. There, at one mean-value k-point, away from Γ, VASP relaxed 35 defect structures with PBEsol, and then, with r²SCAN, the best at each charge that the defect held. A relaxation stops, often at its first step in the second functional, once it is predicted to gain under 4 meV more in the first or 8 meV in the second (16 after its first step), and that gain is counted. One that runs out of steps may have up to 50 meV left. The size correction (after Kumagai and Oba) uses a static permittivity of 20 to 26 by axis. Of the structures in PBEsol, 12 began from random distortions, at charges of +1, 0 and −1. Where PBEsol left other forms near the best there, the lowest few were relaxed in r²SCAN too. Last, two in PBEsol began from the best structure of a nearby charge. That stage found no clearly lower state that is counted.", "Only the nearest neighbours are listed, so longer bonds may be left out.", "Every value leaves out spin–orbit coupling, which in r²SCAN narrows the host's gap by 0.03 eV (1%).", "The host was relaxed with its symmetry kept. On a coarser k-mesh that both codes took, VASP's gap with the supercell's PAW files differs from our DFT code's in HSE06 by −0.027 eV (−0.5%), and in DD-RSH-CAM by −0.045 eV (−0.7%). The conduction-band bottom is set by our DFT code's gap, so depths below it from VASP's cells would change by as much against VASP's own.", "DD-RSH-CAM's share of exact exchange comes from the electronic permittivity in r²SCAN, and wasn't made self-consistent. Fitted to the screening in the random-phase approximation on r²SCAN's bands, its inverse range is 1.51 Å⁻¹.", "The search can still miss a lower structure. In 91 settled defects of a random sample, twelve further random starting structures at each charge that they held lowered the least energy at some Fermi level by over 0.1 eV in 11, in r²SCAN's first supercell. The median of those falls was 0.4 eV (17% of the gap), and the largest 1.9 eV. Counting unstable charges too, 27 of 424 states fell by over 0.1 eV. This record's values include no such further random structures.", "To scale any error here, 0.1 eV is 1.8% of this crystal's gap in HSE06. The tests and other runs of ours that the methods' notes cite mostly used earlier builds of the programs."], "on r²SCAN": ["Aligned by the mean electrostatic potential, HSE06's valence-band top lies 0.73 eV below r²SCAN's, and its conduction-band bottom 0.41 eV above r²SCAN's, whose gap is 4.57 eV with the supercell's settings. Unless it is said below, a deep level stays put while those edges move, so its depth changes by that edge's shift.", "With r²SCAN, VASP also relaxed the states that are stable or nearly so in a larger supercell, of 192 atoms whose images lie 14.3 Å apart, and corrected them likewise. That changed their energies by 0.00 eV at +1, −0.01 eV at 0 and −0.04 eV at −1. The results include those changes, while the structures and the relaxation that follows a capture are the first cell's. Any other charge takes the change of the nearest one that was repeated. Counting from the valence-band top, the first cell alone gave (+1/−1) at 3.21 eV.", "The level (+1/−1) takes more than one electron at once (negative U), and there the charge 0 lies 0.24 eV higher.", "At a charge of +1, it has 7 O at 1.97 to 2.38 Å, where Hf had 7 O at 2.03 to 2.25 Å. At a charge of −1, it has 7 O at 2.10 to 2.56 Å, where Hf had 7 O at 2.03 to 2.25 Å.", "These energies put the crystal 19 meV per atom above its competing phases of other formulas, which is within the functional's error, so it is taken as level with them, which narrows the chemical potentials' range or fixes them.", "At a charge of −1 the defect can capture a hole from the valence-band top, which frees 2.95 eV. The atoms then move, by 1.7 amu^½ Å in mass-weighted distance, and give 1.00 eV to phonons, so the emission peaks at 1.95 eV. Of that relaxation, 0.30 eV is the correction for the cell's size, mostly for the ions' polarisation beyond it. The motion and its forces are only those within the cell. By the forces that set off that motion, the phonons' mean energy is 64 meV, and so the Huang–Rhys factor is 16. That makes the band 0.59 eV wide at half its height in the cold, and 0.65 eV at 300 K. The two states' parabolas cross 0.96 eV up, which is the classical barrier to capture without light. Any error in HSE06's gap passes into these energies. This capture is at the level (0/−1), 2.95 eV above the valence-band top and 2.76 eV below the conduction-band bottom. That isn't among the levels above, since the state at a charge of 0 misses being stable by 0.24 eV where it comes nearest. In that state, with one unpaired electron and 47% of the atoms' spin on one Sb and one O, it has 7 O at 2.06 to 2.50 Å, where Hf had 7 O at 2.03 to 2.25 Å. Stiff modes rule the phonons' mean energy, so the Huang–Rhys factor is a lower bound. The hole is taken from its band's edge, though by this method it first traps itself in this crystal, by 0.58 eV, which would lower the zero-phonon line by as much. In our tests of an earlier version of this method in GaN, emission peaks were 0.15 to 0.9 eV too low, or 4 to 26% of its gap.", "O₂ is taken as no richer than at 1000 K and 1 bar, and all else is at 0 K. With the Fermi level less than 2.18 eV above the valence-band top, or less than 1.50 eV below the conduction-band bottom, its energy is below zero, so it would form until it had pushed the Fermi level back.", "HSE06 often makes so wide a gap too narrow, by a few tenths of an eV or, in the widest, by over 2 eV, so levels may lie further from one edge or both than is given, and one just inside the true gap may be missed. The edges' error also passes into the formation energies of charged states, and of those with a shallow or localised carrier.", "The chemical potentials rest on energies at 0 K in r²SCAN, by our DFT code, of the elements, the host and any competing phases, each relaxed within its symmetry and searched for lower magnetic states in small cells. Those phases were picked from lists of known and predicted crystals by earlier calculations and learned potentials' estimates, so one may have been missed. Unmeasured cells that seem to be only the host with a little of the guest weren't counted.", "The formation energy depends only on the difference between the two chemical potentials, and other pairs may give the same."], "on HSE06": ["Our DFT code then relaxed the perfect cell and three of the defect's structures in HSE06, on the same lattice. The perfect cell's atoms moved by up to 0.02 Å, which gained 0.13 eV, and the defect's structures were given the same moves beforehand. The valence-band top and the gap of 5.74 eV are HSE06's by our DFT code for the crystal's own cell, whose atoms were relaxed likewise, but on a k-mesh and with its symmetry kept. That widened the gap by 0.03 eV.", "At each structure's end our DFT code searched for a lower electronic state, with the net spin free. The atoms were held in that search, so it can miss a state that is lower only once they have moved. For the states that count it found none more than 0.03 eV lower.", "With r²SCAN, VASP also relaxed the states that are stable or nearly so in a larger supercell, of 192 atoms whose images lie 14.3 Å apart, and corrected them likewise. That changed their energies by 0.00 eV at +1, −0.01 eV at 0 and −0.04 eV at −1. HSE06 wasn't run in that cell, and its energies at those charges are given the same changes. Any other charge takes the change of the nearest one that was repeated.", "As the Fermi level rises through the gap, the defect's charge goes from +1 to −1. (+1/−1) lies 3.26 eV above the valence-band top and 2.47 eV below the conduction-band bottom. It takes more than one electron at once (negative U), and there the charge 0 lies 0.36 eV higher.", "Counting from the valence-band top, the study from r²SCAN's energies, in HSE06's gap of 5.71 eV on r²SCAN's structure, has (+1/−1) at 3.19 eV.", "At a charge of +1, it has 6 O at 1.94 to 2.11 Å, where Hf had 7 O at 2.04 to 2.26 Å (of which 1 O is now 2.73 Å away). At a charge of −1, it has 5 O at 2.07 to 2.37 Å, where Hf had 7 O at 2.04 to 2.26 Å (of which 2 O are now 2.54 to 2.62 Å away).", "The defect's own relaxation in HSE06 gained 0.11 eV at +1, 0.04 eV at 0 and 0.04 eV at −1.", "The following capture's numbers are only for information, and aren't settled, since one of its two states isn't counted as stable. At a charge of −1 the defect can capture a hole from the valence-band top, which frees 2.90 eV. The atoms then move, by 1.9 amu^½ Å in mass-weighted distance, and give 1.03 eV to phonons, so the emission peaks at 1.87 eV. Of that relaxation, 0.30 eV is the correction for the cell's size, mostly for the ions' polarisation beyond it. The motion and its forces are only those within the cell. By the forces that set off that motion, the phonons' mean energy is 65 meV, and so the Huang–Rhys factor is 16. That makes the band 0.61 eV wide at half its height in the cold, and 0.66 eV at 300 K. The two states' parabolas cross 0.84 eV up, which is the classical barrier to capture without light. Any error in HSE06's gap passes into these energies. This capture is at the level (0/−1), 2.90 eV above the valence-band top and 2.84 eV below the conduction-band bottom. That isn't among the levels above, since the state at a charge of 0 misses being stable by 0.36 eV where it comes nearest. In that state, with one unpaired electron and 32% of the atoms' spin on one Sb, it has 6 O at 2.03 to 2.32 Å, where Hf had 7 O at 2.04 to 2.26 Å (of which 1 O is now 2.55 Å away).", "HSE06 often makes so wide a gap too narrow, by a few tenths of an eV or, in the widest, by over 2 eV, so levels may lie further from one edge or both than is given, and one just inside the true gap may be missed."], "on DD-RSH-CAM": ["Our DFT code then relaxed the perfect cell and three of the defect's structures in DD-RSH-CAM, on the same lattice. The perfect cell's atoms moved by up to 0.06 Å, which gained 0.25 eV, and the defect's structures were given the same moves beforehand. The valence-band top and the gap of 6.72 eV are DD-RSH-CAM's by our DFT code for the crystal's own cell, whose atoms were relaxed likewise, but on a k-mesh and with its symmetry kept. That widened the gap by 0.06 eV. DD-RSH-CAM's share of exact exchange falls from 100% at short range to 20% at long range, which is the inverse of the crystal's electronic permittivity, and is half way between at 0.3 Å. Where a band edge is made of d levels whose shell isn't full, DD-RSH-CAM's gap can be far too wide: by 1 to 3 eV in the monoxides from MnO to NiO (Liu et al., 2020, J. Phys.: Condens. Matter 32, 015502). In our tests it is 0.7 eV too wide in TiO₂, whose shell is empty, and in LiCoO₂, whose cobalt has no moment, it is 6.5 eV where HSE06 gives 4.2.", "At each structure's end our DFT code searched for a lower electronic state, with the net spin free. The atoms were held in that search, so it can miss a state that is lower only once they have moved. For the states that count it found none more than 0.03 eV lower.", "With r²SCAN, VASP also relaxed the states that are stable or nearly so in a larger supercell, of 192 atoms whose images lie 14.3 Å apart, and corrected them likewise. That changed their energies by 0.00 eV at +1, −0.01 eV at 0 and −0.04 eV at −1. DD-RSH-CAM wasn't run in that cell, and its energies at those charges are given the same changes. Any other charge takes the change of the nearest one that was repeated.", "As the Fermi level rises through the gap, the defect's charge goes from +1 to −1. (+1/−1) lies 3.99 eV above the valence-band top and 2.73 eV below the conduction-band bottom. It takes more than one electron at once (negative U), and there the charge 0 lies 0.44 eV higher.", "Counting from the valence-band top, the study from r²SCAN's energies, in HSE06's gap of 5.7 eV, has (+1/−1) at 3.19 eV. That puts (+1/−1) 2.51 eV below HSE06's conduction-band bottom.", "At a charge of +1, it has 6 O at 1.94 to 2.09 Å, where Hf had 7 O at 2.04 to 2.30 Å (of which 1 O is now 2.79 Å away). At a charge of −1, it has 5 O at 2.03 to 2.39 Å, where Hf had 7 O at 2.04 to 2.30 Å (of which 2 O are now 2.59 to 2.71 Å away).", "The defect's own relaxation in DD-RSH-CAM gained 0.20 eV at +1, 0.06 eV at 0 and 0.08 eV at −1.", "The following capture's numbers are only for information, and aren't settled, since one of its two states isn't counted as stable. At a charge of −1 the defect can capture a hole from the valence-band top, which frees 3.54 eV. The atoms then move, by 2.3 amu^½ Å in mass-weighted distance, and give 1.19 eV to phonons, so the emission peaks at 2.35 eV. Of that relaxation, 0.31 eV is the correction for the cell's size, mostly for the ions' polarisation beyond it. The motion and its forces are only those within the cell. By the forces that set off that motion, the phonons' mean energy is 64 meV, and so the Huang–Rhys factor is 19. That makes the band 0.65 eV wide at half its height in the cold, and 0.71 eV at 300 K. The two states' parabolas cross 1.2 eV up, which is the classical barrier to capture without light. Any error in DD-RSH-CAM's gap passes into these energies. This capture is at the level (0/−1), 3.54 eV above the valence-band top and 3.18 eV below the conduction-band bottom. That isn't among the levels above, since the state at a charge of 0 misses being stable by 0.44 eV where it comes nearest. In that state, with one unpaired electron and 47% of the atoms' spin on one Sb and one O, it has 6 O at 2.00 to 2.32 Å, where Hf had 7 O at 2.04 to 2.30 Å (of which 1 O is now 2.66 Å away)."]}, "run_times": ["HSE06 single point, with a search for lower states, in our DFT code, 2 runs (96 atoms): 737 to 774 s each on 8 vCPUs (AMD EPYC).", "HSE06 relaxation, with a search for lower states, in our DFT code, 4 runs (96 atoms): 505 to 5,152 s each on 8 vCPUs (AMD EPYC, Intel Xeon).", "HSE06 band edges of the host in our DFT code (12 atoms): 17 s on 16 vCPUs (AMD EPYC).", "HSE06 relaxation of the host's own cell in our DFT code (12 atoms): 60 s on 8 vCPUs (Intel Xeon).", "HSE06 band edges of the host in our DFT code (12 atoms): 54 s on 8 vCPUs (Intel Xeon).", "DD-RSH-CAM single point, with a search for lower states, in our DFT code, 2 runs (96 atoms): 1,252 to 1,622 s each on 8 vCPUs (AMD EPYC, Intel Xeon).", "DD-RSH-CAM relaxation, with a search for lower states, in our DFT code, 4 runs (96 atoms): 1,147 to 3,373 s each on 8 vCPUs (AMD EPYC, Intel Xeon).", "DD-RSH-CAM band edges of the host in our DFT code (12 atoms): 31 s on 16 vCPUs (AMD EPYC).", "DD-RSH-CAM relaxation of the host's own cell in our DFT code (12 atoms): 119 s on 8 vCPUs (AMD EPYC).", "DD-RSH-CAM band edges of the host in our DFT code (12 atoms): 67 s on 8 vCPUs (AMD EPYC).", "HSE06 single point of a reference in our DFT code, 2 runs (2 atoms): 36 to 61 s each on 8 vCPUs (AMD EPYC).", "r²SCAN single point, with a search for lower states, in our DFT code, 3 runs (96 atoms): 56 to 213 s each on 8 vCPUs (AMD EPYC, Intel Xeon).", "r²SCAN single point of a reference in our DFT code, 2 runs (2 atoms): 5 to 7 s each on 8 vCPUs (AMD EPYC).", "G₀W₀ of the host in our DFT code (12 atoms): 27 s on 16 vCPUs (AMD EPYC).", "G₀W₀ of a doped supercell in our DFT code, 2 runs (96 atoms): 263 to 274 s each on 16 vCPUs (Intel Xeon)."]}